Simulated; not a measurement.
{"formula": "BP", "space_group": "F-43m", "property": "point defect", "of": {"defect": "interstitial Cu"}, "method": {"name": "HSE06 supercell at one k-point, with the atoms relaxed from where r²SCAN left them after a search in PBEsol, and corrected for its size, with r²SCAN's changes of energy in a larger supercell of 128 atoms", "program": "VASP 6.6.1, with our DFT code for the band gap and the permittivities, and pydefect 0.10.1 for the correction", "known_error": "This sort of defect wasn't checked systematically, but donors' levels deeper than 0.1 eV were 0.3 eV from measured ones on average, and anion vacancies' 0.5 eV; those tests had no larger supercell and no relaxation in the hybrid."}, "notes": ["Charges from +3 to −1 were calculated, in a supercell of 54 atoms whose images lie 9.6 Å apart. There, at one mean-value k-point, away from Γ, VASP relaxed eleven defect structures with PBEsol, and then, with r²SCAN, the best at each charge that the defect held. A relaxation stops, often at its first step in the second functional, once it is predicted to gain under 4 meV more in the first or 8 meV in the second, and that gain is counted. One that runs out of steps may have up to 50 meV left. The size correction (after Kumagai and Oba) uses a static permittivity of 8.8.", "Where Cu has a partly filled d or f shell, its levels are less sure, since its starting structures and spins are r²SCAN's, and a hybrid too can misplace such a shell.", "Only the nearest neighbours are listed, so longer bonds may be left out.", "A shallow level's depth isn't the hybrid's own, since the model takes its mass and permittivity from the study in r²SCAN.", "The remaining notes are on the crystal's structure and ground state.", "The gap in r²SCAN is typically 20 to 30% too narrow, by our tests."], "caution": "Some of these results are doubtful; see the notes after them.", "values": {"host_band_gap_eV": 1.96, "stable_charges": [1, 0], "transition_levels": [{"charges": "+1/0", "above_valence_band_eV": 1.91, "below_conduction_band_eV": 0.06, "kind": "shallow donor"}]}, "structure": {"cell": {"a": 4.537}, "sites": [["B", "4a", 0, 0, 0], ["P", "4c", 0.25, 0.25, 0.25]], "relaxed_in": "r²SCAN", "starting_structure": "a measured one from the Crystallography Open Database"}, "ground_state": {"method": "r²SCAN", "program": "our DFT code", "energy_above_hull_meV_per_atom": 0, "magnetic_order": "none"}, "notes_on_the_results": {"notes": ["VASP then relaxed the perfect cell and two of the defect's structures in HSE06, on the same lattice. The perfect cell's atoms hardly moved. The valence-band top is the perfect cell's highest level, moved by r²SCAN's step from its k-point to the true top, and the gap of 2.0 eV is HSE06's by our DFT code.", "With r²SCAN, VASP also relaxed the states that are stable or nearly so in a larger supercell, of 128 atoms whose images lie 12.8 Å apart, and corrected them likewise. That changed their energies by −0.04 eV at +1. HSE06 wasn't run in that cell, and its energies at those charges are given the same changes.", "As the Fermi level rises through the gap, the defect's charge goes from +1 to 0. (+1/0) is shallow: no deeper state of its electron was found, and a hydrogen-like model with a calculated band mass of 0.31 free-electron masses binds it by roughly 0.055 eV. No negative state was found to be stable in the gap.", "Counting from the valence-band top, the study from r²SCAN's energies, in the same gap, has (+1/0) shallow, about 0.055 eV from the conduction-band bottom by a hydrogen-like model.", "At a charge of +1, it has 4 B at 2.05 Å and 6 P at 2.34 to 2.37 Å.", "In HSE06 some of the charge is in a band at a charge of 0, so that state is left out.", "The defect's own relaxation in HSE06 gained 0.00 eV at +1.", "These further numbers aren't settled. A state at a charge of 0 isn't counted, since some of the charge is in a band. If it is counted, then by HSE06's own states, at +1 and 0, (+1/0) lies 0.23 eV inside the conduction band. The energy of so spread an electron depends on the cell. At its one k-point, the perfect crystal's lowest empty level lies 0.71 eV above the conduction-band bottom, and the electron gains up to 0.21 eV by exchange with itself."]}, "run_times": {"this_property": ["Our DFT code, r²SCAN single point (2 atoms, 7×7×7 k-mesh): 2 s on 4 vCPUs (AMD EPYC).", "Our DFT code, HSE06 single point with band energies (2 atoms, 9×9×9 k-mesh, bands at 3 k-points): 10 s on 16 vCPUs (AMD EPYC).", "Our DFT code, r²SCAN single point with band energies (2 atoms, 9×9×9 k-mesh, bands at 4 k-points): 2 s on 4 vCPUs (AMD EPYC).", "Our DFT code, r²SCAN DFPT Γ-point phonons, permittivity and Born charges with their ground state (2 atoms, 7×7×7 k-mesh, 7×7×7 k-mesh for the density and further k-points of its own for the field's response): 4 s on 4 vCPUs (AMD EPYC).", "pydefect, finite-size charge corrections, 13 runs: 2 to 3 s each on 4 vCPUs, summing to 27 s.", "Its runs, timed or not, include those on the perfect crystal, and the semilocal search for the defect's structures."]}}